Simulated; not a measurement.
{"formula": "LaI", "space_group": "P6_3/mmc", "property": "Raman spectrum", "method": {"name": "harmonic modes at Γ, from force constants by displacements in r²SCAN+rVV10", "program": "The DFT code, with our own scripts for the modes and their symmetries", "known_error": "In our tests on 8 metals, half of 23 measured Raman lines were met within 2.1%, but three were 13 to 15% off."}, "notes": ["The lines' areas aren't calculated.", "The k-points can move a metal's low modes far: in our tests a denser mesh raised one by half in one metal, and made a large imaginary one real in another.", "The values leave out spin–orbit coupling."], "caution": "Some of these results are doubtful; see the notes after them.", "structure": {"cell": {"a": 3.945, "c": 9.733}, "sites": [["La", "2a", 0, 0, 0], ["I", "2c", "1/3", "2/3", 0.25]], "relaxed_in": "r²SCAN+rVV10", "starting_structure": "a measured one from the Crystallography Open Database"}, "values": {"lines_allowed_by_symmetry": 1, "strongest_line_cm-1": 79, "strongest_line_percent_of_area": null, "strongest_line_efficiency_1e-9_per_cm_per_sr": null, "total_efficiency_1e-9_per_cm_per_sr": null, "lines": [{"frequency_cm-1": 79, "symmetry": "E2g", "kinetic_energy_and_motion": "I 100%"}], "optical_modes_by_where_symmetry_allows_them": {"Raman": "E2g", "infrared": "A2u + E1u", "neither Raman nor infrared": "B1g + B2u + E2u"}}, "ground_state": {"method": "r²SCAN+rVV10", "program": "dft", "energy_above_hull_meV_per_atom": 0, "magnetic_order": "none"}, "notes_on_the_results": {"notes": ["In r²SCAN+rVV10 the crystal has no gap, so any laser would be in resonance.", "A separate calculation of its harmonic spectrum, by frozen waves, found no imaginary mode at its own wavevectors."]}, "run_times": {"this_property": ["r²SCAN+rVV10 finite-difference Γ-point phonons with their ground state (4 atoms, 2,023 k-points): 61 s on 16 vCPUs (AMD EPYC)."]}}